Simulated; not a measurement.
{"formula": "ScFeAl4", "space_group": "Pmma", "property": "magnetic ordering temperature, exchange couplings and magnons", "method": {"name": "r²SCAN linear response, with a classical Monte Carlo", "program": "The DFT code and UppASD 6.0.2"}, "notes": ["The spins are turned slightly, with all the electrons free to relax, and the energy is mapped on E = −Σ J e·e over pairs of unit vectors, so a positive J favours parallel spins.", "The Curie–Weiss temperature is much rougher than an ordering temperature, and can have the wrong sign where couplings compete.", "A coupling's neighbours are the number of such pairs that an atom of its first site has, on average.", "The remaining notes are on the crystal's structure and ground state.", "r²SCAN puts the magnetic metals Cr, Fe and Co too low in energy beside many of their compounds, so one that has been made can seem unstable, most of all where that element is among its competing phases.", "r²SCAN can give a metal moments that are too large, or that the real one lacks, and can choose the wrong order."], "caution": "Some of these results are doubtful; see the notes after them.", "values": {"neel_temperature_K": 363, "mean_field_temperature_K": 441, "curie_weiss_temperature_K": -151, "model_keeps_the_order": true, "magnon_bandwidth_meV": 366, "fastest_magnon_speed_km_per_s": 140, "slowest_magnon_speed_km_per_s": 100, "mean_spins_with_what_they_induce_μB": {"Fe": 0.78}, "chief_couplings": [{"pair": "Fe–Fe", "distance_Å": 3.91, "neighbours": 2, "spins": "opposed", "J_meV": -9.0}, {"pair": "Fe–Fe", "distance_Å": 4.61, "neighbours": 2, "spins": "parallel", "J_meV": 12.6}, {"pair": "Fe–Fe", "distance_Å": 6.04, "neighbours": 4, "spins": "opposed", "J_meV": -9.8}, {"pair": "Fe–Fe", "distance_Å": 6.51, "neighbours": 2, "spins": "parallel", "J_meV": 1.3}, {"pair": "Fe–Fe", "distance_Å": 6.7, "neighbours": 4, "spins": "opposed", "J_meV": -2.5}, {"pair": "Fe–Fe", "distance_Å": 8.54, "neighbours": 4, "spins": "opposed", "J_meV": -1.8}]}, "structure": {"cell": {"a": 7.595, "b": 3.907, "c": 6.513}, "sites": [["Sc", "2e", 0.25, 0, 0.384], ["Fe", "2e", 0.25, 0, 0.7998], ["Al", "2a", 0, 0, 0], ["Al", "2f", 0.25, 0.5, 0.0481], ["Al", "4j", 0.0668, 0.5, 0.6889]], "relaxed_in": "r²SCAN", "starting_structure": "a calculated one from the Alexandria database"}, "ground_state": {"method": "r²SCAN", "program": "dft", "energy_above_hull_meV_per_atom": 91, "magnetic_order": "antiferromagnetic"}, "notes_on_the_results": {"notes": ["The state that began with all its spins parallel has moments of quite other sizes, and lies 18 meV per spin above this order in r²SCAN, which is far less than in the model. So its spins don't follow the model, and none of these values can be relied on.", "In this calculation it is a metal.", "All of one atom's couplings add up to: Fe +114 meV. In such a sum each counts as positive where it favours this order. The model fades them out between 12 and 24 Å, and each sum is of the faded ones, though the chief couplings are given whole. In the model, parallel spins lie 76 meV per spin above this order, with the structure held.", "In the model this order is stable against every small turn, so no spiral, canting or other order lies lower.", "Moments this small change their size as they turn, which the model leaves out, so the temperatures may be wrong by a factor of two or more.", "The magnons are from linear spin-wave theory without anisotropy. The higher magnons would be broadened by the electrons' spin flips. The model holds these small moments at a fixed size, so its magnons may be far off.", "The response is on a k-mesh of 250 points, with a smearing of 0.1 eV.", "A metal's distant couplings converge slowly. In our test on 142 metals of up to 16 atoms, by the force theorem, a k-mesh 1.5 times as fine, with the couplings faded out by 36 Å, changed the mean-field temperature by a median 1%. It changed those stiffnesses and magnon speeds that we would give as values by a median 3%, and one in ten by over 14%, and it reversed the order's stability against small turns in 9 of the metals."]}, "run_times": {"this_property": ["r²SCAN single point (24 atoms, 36 k-points, spin-polarised, light settings): 21 s on 4 vCPUs (AMD EPYC).", "r²SCAN single point with exchange couplings (24 atoms, 250 k-points, spin-polarised): 8.9 min on 16 vCPUs (Intel Xeon).", "UppASD, classical Heisenberg Monte Carlo temperature scan with the model's ground state and spin waves (4 spins and 1,160 couplings per cell, supercells of some thousands of spins): 6.4 min on 2 vCPUs (Intel Xeon).", "Together these used 2.6 vCPU-hours."]}}